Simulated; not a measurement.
{"formula": "Pt5GaSi", "space_group": "P4/mmm", "property": "relaxed structure and formation energy", "method": {"name": "r²SCAN", "program": "our DFT code", "known_error": "On alloys and other crystals with few anions or none in our tests, it missed measured formation enthalpies by 0.05 eV per atom and volumes by 1.5% on average. Its competing phases and elements may have used any of our builds. Put on one zero, their energies agreed within 0.13 meV per atom in nine of ten, but about one magnetic run in fifty ended in another state."}, "notes": ["A learned potential took the relaxation's first steps, and DFT finished it. No distortion of lower symmetry was looked for, except any that an order of spins or orbitals brings, so the crystal may be unstable against one.", "The values with spin–orbit coupling rest on a further run, with no atom moved. All the others leave it out. In our tests on six compounds, our DFT code and VASP differed by 0.01 eV per atom on average in the coupling's effect on the formation energy.", "The hull is built from a list of measured and predicted phases of these elements, in the same method. Most of those were relaxed by a learned potential and then loosely by DFT, which in a few left the potential's cell as it was.", "In our tests the cohesive energies of 22 transition metals missed by 0.4 eV per atom on average, and a compound carries its elements' errors in proportion.", "The states at the Fermi level are averaged over about 0.1 eV.", "A label such as Pt1 counts that element's sites, in the structure's order.", "The formation energy is relative to fcc Pt, α-Ga and diamond Si.", "Our list of phases has no other structure of this formula, so none was compared."], "structure": {"cell": {"a": 3.909, "c": 6.958}, "sites": [["Pt", "1a", 0, 0, 0], ["Pt", "4i", 0, 0.5, 0.2887], ["Ga", "1c", 0.5, 0.5, 0], ["Si", "1b", 0, 0, 0.5]], "relaxed_in": "r²SCAN", "before_relaxation": {"source": "a calculated one from the Alexandria database", "space_group": "P4/mmm", "cell": {"a": 3.944, "c": 7.02}, "sites": [["Pt", "1a", 0, 0, 0], ["Pt", "4i", 0, 0.5, 0.2893], ["Ga", "1c", 0.5, 0.5, 0], ["Si", "1b", 0, 0, 0.5]]}}, "values": {"formation_energy_eV_per_atom": -0.583, "energy_above_hull_meV_per_atom": 30, "cohesive_energy_eV_per_atom": 5.71, "band_gap_eV": 0.0, "states_at_fermi_level_per_eV_per_atom": 0.45, "unenhanced_sommerfeld_coefficient_mJ_per_K2_per_mol_of_atoms": 1.07, "density_g_per_cm3": 16.76, "volume_Å3_per_atom": 15.19, "magnetic_order": "none", "formation_energy_with_spin_orbit_eV_per_atom": -0.545, "band_gap_with_spin_orbit_eV": 0.0, "states_at_fermi_level_with_spin_orbit_per_eV_per_atom": 0.48, "dimensions_of_bonding": 3, "is_polar": false, "nearest_neighbours_Å": {"Pt–Si": 2.45, "Pt–Ga": 2.76}, "neighbours": {"Pt1": "4 Ga at 2.76 Å and 8 Pt at 2.80 Å [cuboctahedron]", "Pt2": "2 Si at 2.45 Å (106° apart), 7 Pt (4 at 2.76, 2 at 2.80 and 1 at 2.94 Å) and 2 Ga at 2.80 Å", "Ga": "12 Pt (4 at 2.76 and 8 at 2.80 Å) [cuboctahedron]", "Si": "8 Pt at 2.45 Å [cube]"}, "shortest_distances_of_other_pairs_Å": {"Ga–Ga": 3.91, "Si–Si": 3.91}, "lowest_mixture_of_other_formulas": [{"formula": "Pt3Ga", "space_group": "P4/mbm", "share_of_atoms": 0.381, "formation_energy_eV_per_atom": -0.48, "structure_is_from": "the Materials Project"}, {"formula": "Pt5Si2", "space_group": "I4/m", "share_of_atoms": 0.333, "formation_energy_eV_per_atom": -0.69, "structure_is_from": "our own calculations"}, {"formula": "Pt4GaSi", "space_group": "P4/mmm", "share_of_atoms": 0.286, "formation_energy_eV_per_atom": -0.701, "structure_is_by_analogy": true}], "energy_above_that_mixture_meV_per_atom": 30}, "notes_on_the_results": {"notes": ["The relaxed crystal is itself among the listed phases, one built by analogy with a form of Pt₅InSi.", "No lower state came from starting with parallel spins."]}, "run_times": {"relaxation_and_ground_state": ["The learned potential PET-MAD, first guess at the structure, which DFT may not use (7 atoms): 13 s on 4 vCPUs (AMD EPYC).", "Our DFT code, r²SCAN single point, 5 runs (7 atoms): from 7 s (294 k-points, light settings) to 13 s (810 k-points) on 4 vCPUs (AMD EPYC), summing to 48 s.", "Our DFT code, r²SCAN relaxation (7 atoms, 384 k-points, 4 steps): 13 s on 4 vCPUs (AMD EPYC).", "Our DFT code, r²SCAN single point with band energies (7 atoms, 392 k-points, bands at 205 k-points): 16 s on 4 vCPUs (AMD EPYC).", "Our DFT code, r²SCAN single point with density of states (7 atoms, 216 k-points, 1,728-point k-mesh for the density of states): 12 s on 4 vCPUs (AMD EPYC).", "Our DFT code, r²SCAN+SOC single point with density of states (7 atoms, 216 k-points, 1,728-point k-mesh for the density of states): 16 s on 16 vCPUs (AMD EPYC).", "Together these used 11 vCPU-minutes."]}}